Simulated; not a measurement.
{"formula": "C12H10CdN2O8", "space_group": "P2/c", "property": "band gap under pressure", "method": {"name": "r²SCAN+rVV10, from cells of slightly less and more volume with the shape and atoms relaxed, at 0 K", "program": "dft", "known_error": "In our tests of r²SCAN on nine mostly stiff crystals without moments, the gap's dE/d ln V was on average 1.0 eV from the measured one and its dE/dP 7 meV per GPa, though a soft crystal's error per GPa can be many times that."}, "notes": ["Its molecules, chains or layers are only weakly bound to one another, so the modulus, and any slope per GPa, is rough.", "The remaining notes are on the crystal's structure and ground state.", "The gap in r²SCAN+rVV10 is typically 20 to 30% too narrow, by our tests."], "structure": {"cell": {"a": 8.299, "b": 7.274, "c": 10.585, "beta": 93.49}, "sites": [["N", "4g", 0.3508, 0.131, 0.1302], ["H", "4g", 0.0816, 0.2535, 0.5337], ["H", "4g", 0.1197, 0.1005, 0.6403], ["H", "4g", 0.2014, 0.071, 0.9725], ["H", "4g", 0.3559, 0.3565, 0.5916], ["H", "4g", 0.3853, 0.2082, 0.8222], ["Cd", "2e", 0, 0.5786, 0.25], ["C", "4g", 0.2555, 0.3874, 0.3465], ["C", "4g", 0.3155, 0.1327, 0.0033], ["C", "4g", 0.4042, 0.2921, 0.3996], ["C", "4g", 0.4191, 0.2116, 0.9226], ["C", "4g", 0.4377, 0.2908, 0.5297], ["C", "4g", 0.488, 0.2137, 0.1806], ["O", "4g", 0.0405, 0.1951, 0.6095], ["O", "4g", 0.1315, 0.388, 0.41], ["O", "4g", 0.253, 0.0512, 0.2042], ["O", "4g", 0.2604, 0.4717, 0.2428]], "relaxed_in": "r²SCAN+rVV10", "starting_structure": "a measured one from the Crystallography Open Database"}, "values": {"gap_slope_with_pressure_meV_per_GPa": -102, "gap_slope_with_log_volume_eV": 2.37, "least_direct_gap_slope_with_log_volume_eV": 2.5, "hydrostatic_bulk_modulus_GPa": 23.2}, "ground_state": {"method": "r²SCAN+rVV10", "program": "dft", "energy_above_hull_meV_per_atom": 294, "band_gap_eV": 2.68, "magnetic_order": "none"}, "notes_on_the_results": {"notes": ["With 2% less and more volume (steps of 0.02 in ln V), and the shape and atoms relaxed, the pressure changes by +0.50 and −0.43 GPa, which is a bulk modulus of 23.2 GPa. Each 1% of volume changes a by −0.03%, b by 0.65% and c by 0.38%, and the angles too.", "The r²SCAN+rVV10 gap changes by −45 meV when squeezed and by +50 meV when stretched, so dE/d ln V is 2.37 eV and dE/dP is −102.0 meV per GPa.", "The least direct gap changes by −47 meV when squeezed and by +53 meV when stretched, so its dE/d ln V is 2.50 eV and its dE/dP is −107.7 meV per GPa.", "The remaining notes are on the crystal's structure and ground state.", "Its volume ends 6% smaller than in the measured structure from which it began. The calculation leaves out thermal and zero-point expansion."]}, "run_times": {"this_property": ["r²SCAN+rVV10 relaxation in a fixed cell, 9 runs (66 atoms, 75 k-points): from 52 s to 2.5 min (both of those: 8 steps) on 16 vCPUs, summing to 13 min.", "r²SCAN+rVV10 single point with band energies, 3 runs (66 atoms, 18 k-points, bands at 40 k-points): 23 to 41 s each on 16 vCPUs (Intel Xeon), summing to 99 s.", "Together these used 3.8 vCPU-hours."]}}